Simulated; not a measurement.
{"formula": "ZnSe2O5", "space_group": "C2/c", "property": "infrared spectrum", "method": {"name": "r²SCAN, from the harmonic vibrations at Γ and the Born charges", "program": "dft", "known_error": "In our tests of r²SCAN on 200 measured infrared and Raman lines of 41 crystals, half of the frequencies were within 1.6% and nine in ten within 7%, soft ones worst, but no intensity was compared with a measurement."}, "notes": ["By symmetry, the optical modes are 11Ag + 13Bg, seen in Raman spectra alone; and 10Au + 11Bu, seen in infrared spectra alone.", "Only a few kinds of bond are examined in naming a mode's motion, so it may also stretch others.", "The lines are at their harmonic, transverse frequencies. Stability away from Γ wasn't calculated. Intensities are areas, averaged over directions and for a mole of the formula as it's written. A relative one has the largest as 100, and is null where symmetry forbids the line. Brackets give the direction of the field that is absorbed. Only the main shares of the kinetic energy are given.", "The remaining notes are on the crystal's structure and ground state.", "The gap in r²SCAN is typically 20 to 30% too narrow, by our tests."], "values": {"infrared_active_lines": 21, "strongest_line_cm-1": 528, "its_intensity_km_per_mol": 1548, "total_intensity_km_per_mol": 4855, "highest_polar_longitudinal_frequency_cm-1": 910, "lines": [{"frequency_cm-1": 66, "symmetry": "Bu (⊥ b)", "relative_intensity": 2, "raman_active": false, "kinetic_energy": "O 67%, Zn 17%, Se 15%", "motion": "bends Se₂O₅ groups"}, {"frequency_cm-1": 82, "symmetry": "Bg", "relative_intensity": null, "raman_active": true, "kinetic_energy": "O 57%, Se 42%"}, {"frequency_cm-1": 91, "symmetry": "Bg", "relative_intensity": null, "raman_active": true, "kinetic_energy": "Zn 42%, Se 35%, O 23%"}, {"frequency_cm-1": 100, "symmetry": "Au (∥ b)", "relative_intensity": 0, "raman_active": false, "kinetic_energy": "O 50%, Se 38%"}, {"frequency_cm-1": 103, "symmetry": "Ag", "relative_intensity": null, "raman_active": true, "kinetic_energy": "Zn 48%, Se 40%"}, {"frequency_cm-1": 105, "symmetry": "Bu (⊥ b)", "relative_intensity": 0, "raman_active": false, "kinetic_energy": "Se 58%, Zn 25%, O 17%", "motion": "turns Se₂O₅ groups"}, {"frequency_cm-1": 115, "symmetry": "Bg", "relative_intensity": null, "raman_active": true, "kinetic_energy": "O 44%, Zn 33%, Se 23%"}, {"frequency_cm-1": 137, "symmetry": "Au (∥ b)", "relative_intensity": 8, "raman_active": false, "kinetic_energy": "O 45%, Zn 36%, Se 19%"}, {"frequency_cm-1": 138, "symmetry": "Bg", "relative_intensity": null, "raman_active": true, "kinetic_energy": "Se 50%, O 28%, Zn 22%", "motion": "shifts Se₂O₅ groups"}, {"frequency_cm-1": 142, "symmetry": "Ag", "relative_intensity": null, "raman_active": true, "kinetic_energy": "Se 67%, O 27%", "motion": "turns Se₂O₅ groups"}, {"frequency_cm-1": 147, "symmetry": "Bg", "relative_intensity": null, "raman_active": true, "kinetic_energy": "Se 43%, O 29%, Zn 28%"}, {"frequency_cm-1": 159, "symmetry": "Bu (⊥ b)", "relative_intensity": 5, "raman_active": false, "kinetic_energy": "O 58%, Zn 34%"}, {"frequency_cm-1": 168, "symmetry": "Ag", "relative_intensity": null, "raman_active": true, "kinetic_energy": "Se 38%, O 38%, Zn 24%"}, {"frequency_cm-1": 189, "symmetry": "Bu (⊥ b)", "relative_intensity": 11, "raman_active": false, "kinetic_energy": "Zn 62%, Se 25%"}, {"frequency_cm-1": 192, "symmetry": "Ag", "relative_intensity": null, "raman_active": true, "kinetic_energy": "O 57%, Se 28%, Zn 15%", "motion": "bends Se₂O₅ groups"}, {"frequency_cm-1": 198, "symmetry": "Au (∥ b)", "relative_intensity": 0, "raman_active": false, "kinetic_energy": "Se 60%, O 33%", "motion": "bends Se₂O₅ groups"}, {"frequency_cm-1": 213, "symmetry": "Bg", "relative_intensity": null, "raman_active": true, "kinetic_energy": "Zn 54%, O 25%, Se 21%", "motion": "stretches Zn–O"}, {"frequency_cm-1": 217, "symmetry": "Au (∥ b)", "relative_intensity": 10, "raman_active": false, "kinetic_energy": "O 65%, Zn 21%", "motion": "bends Se₂O₅ groups"}, {"frequency_cm-1": 226, "symmetry": "Bg", "relative_intensity": null, "raman_active": true, "kinetic_energy": "O 65%, Se 21%", "motion": "bends Se₂O₅ groups"}, {"frequency_cm-1": 237, "symmetry": "Bu (⊥ b)", "relative_intensity": 0, "raman_active": false, "kinetic_energy": "O 84%", "motion": "bends Se₂O₅ groups"}, {"frequency_cm-1": 257, "symmetry": "Bu (⊥ b)", "relative_intensity": 2, "raman_active": false, "kinetic_energy": "O 80%"}, {"frequency_cm-1": 259, "symmetry": "Ag", "relative_intensity": null, "raman_active": true, "kinetic_energy": "O 93%", "motion": "bends Se₂O₅ groups"}, {"frequency_cm-1": 273, "symmetry": "Bg", "relative_intensity": null, "raman_active": true, "kinetic_energy": "O 90%", "motion": "bends Se₂O₅ groups"}, {"frequency_cm-1": 279, "symmetry": "Ag", "relative_intensity": null, "raman_active": true, "kinetic_energy": "O 66%, Se 28%", "motion": "bends Se₂O₅ groups"}, {"frequency_cm-1": 296, "symmetry": "Au (∥ b)", "relative_intensity": 0, "raman_active": false, "kinetic_energy": "O 70%, Se 30%", "motion": "bends Se₂O₅ groups"}, {"frequency_cm-1": 325, "symmetry": "Bu (⊥ b)", "relative_intensity": 35, "raman_active": false, "kinetic_energy": "O 83%", "motion": "bends Se₂O₅ groups"}, {"frequency_cm-1": 345, "symmetry": "Bg", "relative_intensity": null, "raman_active": true, "kinetic_energy": "O 85%", "motion": "bends Se₂O₅ groups"}, {"frequency_cm-1": 379, "symmetry": "Ag", "relative_intensity": null, "raman_active": true, "kinetic_energy": "O 71%, Se 29%", "motion": "bends Se₂O₅ groups"}, {"frequency_cm-1": 382, "symmetry": "Au (∥ b)", "relative_intensity": 0, "raman_active": false, "kinetic_energy": "O 71%, Se 29%", "motion": "bends Se₂O₅ groups"}, {"frequency_cm-1": 422, "symmetry": "Bu (⊥ b)", "relative_intensity": 15, "raman_active": false, "kinetic_energy": "O 87%", "motion": "bends Se₂O₅ groups"}, {"frequency_cm-1": 432, "symmetry": "Ag", "relative_intensity": null, "raman_active": true, "kinetic_energy": "O 79%, Se 21%", "motion": "bends Se₂O₅ groups"}, {"frequency_cm-1": 442, "symmetry": "Au (∥ b)", "relative_intensity": 12, "raman_active": false, "kinetic_energy": "O 84%, Se 16%", "motion": "stretches Se–O symmetrically"}, {"frequency_cm-1": 449, "symmetry": "Bg", "relative_intensity": null, "raman_active": true, "kinetic_energy": "O 93%", "motion": "bends Se₂O₅ groups"}, {"frequency_cm-1": 450, "symmetry": "Ag", "relative_intensity": null, "raman_active": true, "kinetic_energy": "O 88%", "motion": "stretches Se–O symmetrically"}, {"frequency_cm-1": 484, "symmetry": "Au (∥ b)", "relative_intensity": 1, "raman_active": false, "kinetic_energy": "O 90%", "motion": "bends Se₂O₅ groups"}, {"frequency_cm-1": 528, "symmetry": "Bu (⊥ b)", "relative_intensity": 100, "raman_active": false, "kinetic_energy": "O 89%", "motion": "stretches Se–O antisymmetrically"}, {"frequency_cm-1": 576, "symmetry": "Bg", "relative_intensity": null, "raman_active": true, "kinetic_energy": "O 88%", "motion": "stretches Se–O antisymmetrically"}, {"frequency_cm-1": 737, "symmetry": "Au (∥ b)", "relative_intensity": 45, "raman_active": false, "kinetic_energy": "O 81%, Se 19%", "motion": "stretches Se–O"}, {"frequency_cm-1": 740, "symmetry": "Bu (⊥ b)", "relative_intensity": 31, "raman_active": false, "kinetic_energy": "O 81%, Se 19%", "motion": "stretches Se–O antisymmetrically"}, {"frequency_cm-1": 777, "symmetry": "Ag", "relative_intensity": null, "raman_active": true, "kinetic_energy": "O 81%, Se 19%", "motion": "stretches Se–O antisymmetrically"}, {"frequency_cm-1": 793, "symmetry": "Bg", "relative_intensity": null, "raman_active": true, "kinetic_energy": "O 84%, Se 16%", "motion": "stretches Se–O antisymmetrically"}, {"frequency_cm-1": 835, "symmetry": "Bg", "relative_intensity": null, "raman_active": true, "kinetic_energy": "O 89%", "motion": "stretches Se–O"}, {"frequency_cm-1": 840, "symmetry": "Bu (⊥ b)", "relative_intensity": 6, "raman_active": false, "kinetic_energy": "O 88%", "motion": "stretches Se–O"}, {"frequency_cm-1": 857, "symmetry": "Au (∥ b)", "relative_intensity": 30, "raman_active": false, "kinetic_energy": "O 86%", "motion": "stretches Se–O"}, {"frequency_cm-1": 868, "symmetry": "Ag", "relative_intensity": null, "raman_active": true, "kinetic_energy": "O 89%", "motion": "stretches Se–O symmetrically"}]}, "structure": {"cell": {"a": 7.96, "b": 10.628, "c": 5.749, "beta": 118.08}, "sites": [["Zn", "4e", 0, 0.0795, 0.25], ["Se", "8f", 0.1524, 0.3566, 0.1242], ["O", "4e", 0, 0.4227, 0.25], ["O", "8f", 0.1481, 0.0663, 0.6627], ["O", "8f", 0.1908, 0.2091, 0.2336]], "relaxed_in": "r²SCAN", "starting_structure": "a guess, made by putting other elements into another crystal's structure, and relaxing or resizing it with learned potentials"}, "ground_state": {"method": "r²SCAN", "program": "dft", "energy_above_hull_meV_per_atom": 7, "magnetic_order": "none"}, "notes_on_the_results": {"notes": ["The Born charges, as means over directions and each element's atoms, are 2.71 for Zn, 2.95 for Se and −1.72 for O. A line's dipole needn't follow from the mean Born charges, since their principal values run from 1.84 to 3.91 for Se and from −4.30 to −0.70 for O.", "The remaining notes are on the crystal's structure and ground state.", "The crystal lies 7 meV per atom above another structure of this formula, one from the Materials Project in space group Pbcn."]}, "run_times": {"this_property": ["r²SCAN DFPT Γ-point phonons, permittivity and Born charges with their ground state (16 atoms, 45 k-points, further k-points of its own for the field's response): 35 s on 16 vCPUs (Intel Xeon)."]}}